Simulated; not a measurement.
{"fragment": "Si2H6", "formula": "Si2H6", "covered_by": "PF3*, 3 in the cell, or 2.6 a nm²", "face": "NiSi(111)", "about": "Part of a network of reactions for the thermal atomic layer deposition of NiSi on itself. The slab was cut from the crystal at rev-vdW-DF2's lattice (a = 5.156, b = 3.364, c = 5.600 Å), and is 8.2 Å thick, with its lowest 57% of atoms held and Ni and Si outermost. In rev-vdW-DF2 it had the lowest surface energy, by only 1 to 3%, of 39 endings of 9 low-index faces that aren't polar, each in its smallest cell, at chemical potentials midway between those of the film's equilibria with its two neighbouring solids. In rev-vdW-DF2's tests of this slab with Cl, CO and an adatom, a finer k-mesh than the energies' moved an energy of adsorption by up to 0.01 eV (0.8%), a wider cell (where the site was the same) by 0.009 eV (0.7%), and more held layers by 0.03 eV (2.3%), where the percentages are of those energies' mean size.", "method": "Plane-wave PAW DFT in our DFT code. rev-vdW-DF2 made the structures and vibrations, from starts that learned potentials proposed, and r²SCAN+rVV10, optB88-vdW and RPBE are single points on those structures. optB88-vdW is close kin to rev-vdW-DF2, so their agreement shows little. RPBE has no dispersion, so it binds large fragments too weakly, to the slab and to each other. A star marks what is adsorbed. Energies are electronic, with no zero-point energy unless they say so. PET-MAD ran with D3 dispersion. The slab is Ni42Si48, with its lowest 51 atoms held, in a cell of 1.16 nm² by 27.5 Å, with a dipole correction. Its k-mesh is 2×2 shifted for structures and 3×3 shifted for energies, which are extrapolated from a Gaussian smearing of 0.2 eV. Each energy had a search for lower electronic states. rev-vdW-DF2's also tested for a magnet, and the other methods have spin only where it found one. In a bond or a structure the slab's atoms are marked (s) and the layer's (l), and z is from the slab's highest atom under the layer alone. Atoms count as bonded within 1.22 times the sum of their covalent radii plus 0.1 Å, and hollows of different stacking aren't told apart. Wavenumbers are with the slab held still, so by the reduced mass the stretch of a bond to one of its atoms is too low, by up to about half where that atom is much the lighter. The layer is held still too, so the stretch of a heavy atom's bond to one of its light atoms can be several times too low. The layer's copies are spectators, and whatever the equation names is added to them. Every structure has that same count, which stay whole on the slab but are arranged anew, and its energy is taken against the layer alone, as its own search arranged it, which needn't be the lowest way. What is added can squeeze the spectators into the rest of a small cell, which can cost more than on a wide face at this coverage. Only a metal atom that is added, bare or in a complex, may bond to spectators, and not if one of its ligands is their like. Any other bond to one counts as another species, and so as another step. Whether such a layer would form, or last at a process's temperature, isn't tested here.", "the_layer_alone_in_rev-vdW-DF2": {"copies_by_their_bonds": {"P to 1 Ni": 3}}, "known_errors": ["Against 9 binding energies of H, O and small molecules on Ru, Rh and Ir, derived from measurements, the mean absolute error was 0.33 eV (29% of the mean size) in rev-vdW-DF2, 0.49 (43%) in r²SCAN+rVV10, 0.33 (29%) in optB88-vdW and 0.29 (25%) in RPBE. In rev-vdW-DF2, all of them were too strong. RPBE's error is mostly that of NH₃ and two alkanes, which it binds too weakly or not at all. In rev-vdW-DF2, 7 differences between them of over 0.2 eV (0.61 on average) were 25% off, and 100% had the right sign. So rev-vdW-DF2 missed our pass mark (0.2 eV and 25%, with differences under 50% off and 85% right in sign). Trends between faces are barely tested. No measured case had a halogen, a precursor or a large ligand, or was on Mo or a compound.", "That check is of clean faces. Among spectators only two values were checked, water's binding among O on Ru and CO's barrier to burning among O on Rh (with 0.44 of a layer, against the measured 0.5), and the mean absolute error was 0.18 eV (20% of the mean size) in rev-vdW-DF2, 0.33 (37%) in r²SCAN+rVV10, 0.18 (21%) in optB88-vdW and 0.27 (30%) in RPBE. These are too few for a pass.", "A lower arrangement may exist. A fragment that is no step's reactant has seldom had such a start.", "Of 161 random states and tops on covered faces, a search twice as long from another seed found one lower by over 0.1 eV for 29 (18%), by 1.12 eV at most, and only a higher one for 25. It found one for 1 of the 2 that had none.", "In 14 random cases with no spin in the narrower cells, VASP's r²SCAN+rVV10 gave the saddles' heights over their two ends within 0.008 eV of this program's on average (1.0% of their mean size), and 0.04 eV at worst."], "search": "The learned potential PET-MAD relaxed 56 starts, and then 32 changes to the lowest. The starts brought the free molecule down onto the layer or into a hole in it, or took its poses from the clean face, so a lower form may lie behind a barrier. Another learned potential relaxed the lowest again. DFT relaxed 6 of the proposed structures.", "reaction": "Si2H6(g) → Si2H6*", "its_energy_eV": {"covered": {"rev-vdW-DF2": -0.39, "r²SCAN+rVV10": -0.42, "optB88-vdW": -0.5, "RPBE": 0.35, "range": "0.85 eV, 205% of their mean size (0.11 eV without RPBE)", "signs": "differ, but only by RPBE's"}, "clean": {"rev-vdW-DF2": -0.45, "r²SCAN+rVV10": -0.6, "optB88-vdW": -0.31, "RPBE": 0.38}}, "rise_from_the_clean_face_eV": {"rev-vdW-DF2": 0.06, "r²SCAN+rVV10": 0.18, "optB88-vdW": -0.2, "RPBE": -0.03, "range": "0.38 eV, 323% of their mean size (0.38 eV without RPBE)", "signs": "differ"}, "in_rev-vdW-DF2": {"bonded": "no bond to the slab", "bonded_on_the_clean_face": "Si to 2 Ni and 1 Si; H to 1 Ni (×2)", "bonds_to_the_slab_Å": "none, and the nearest contact is 2.65 Å", "own_bonds_Å": {"Si1–H2": 1.51, "Si1–H3": 1.5, "Si1–H4": 1.5, "Si1–Si5": 2.35, "Si5–H6": 1.49, "Si5–H7": 1.49, "Si5–H8": 1.49}, "bader_charge_e": 0.05, "bader_charges_e": {"Si1": 1.87, "H2": -0.64, "H3": -0.64, "H4": -0.64, "Si5": 2.02, "H6": -0.64, "H7": -0.64, "H8": -0.64}, "work_function_eV": {"the_layer_alone": 5.04, "with_it": 4.82}, "wavenumbers_cm-1": "44 52 64 80 91 95 266 382 391 416 611 616 787 866 901 910 919 924 2044 2138 2153 2157 2169 2181", "to_the_nearest_spectators_Å": ["Si1–F(l) 3.23", "Si1–F(l) 3.28", "Si1–P(l) 4.38"], "structure_Å": "Si1 0.00 0.00 3.04; H2 -0.72 -0.88 2.04; H3 1.46 -0.30 2.92; H4 -0.22 1.42 2.61; Si5 -0.72 -0.43 5.23; H6 -2.17 -0.14 5.40; H7 0.06 0.45 6.16; H8 -0.45 -1.85 5.57; F(l) -3.14 0.74 2.84; F(l) 0.36 -3.26 3.02; P(l) 3.20 2.83 2.06"}, "notes": ["Si2H6* is bound differently on the clean face (Si to 2 Ni and 1 Si; H to 1 Ni (×2)), so the two faces' values are of unlike states."], "doubts": ["Some of these results are doubtful; see the notes after them."], "notes_on_the_results": {"doubts": ["In rev-vdW-DF2 3 of 5 starts of Si2H6* on the clean face didn't stay as they were. The lowest of those became SiH3SiH2* + H*, 0.91 eV below the given state, which may be short-lived."]}, "run_times": ["a search for a fragment's layers with the learned potential PET-MAD (126 atoms): 3,081 s on 16 vCPUs (AMD EPYC).", "anneals by molecular dynamics, and relaxations with a learned potential, and not DFT (102 atoms): 28 s on one shared H100.", "relaxations with a learned potential, and not DFT, 2 runs (102 to 110 atoms): 2 to 3 s each on one shared H100.", "rev-vdW-DF2 relaxation of a slab in our DFT code, 10 runs (102 to 110 atoms): 90 to 865 s each on 16 vCPUs (AMD EPYC, Intel Xeon).", "rev-vdW-DF2 single point on a slab in our DFT code, with a search for lower electronic states, 6 runs (102 to 110 atoms): 22 to 663 s each on 16 vCPUs (AMD EPYC, Intel Xeon).", "a search for a fragment's poses with the learned potential PET-MAD (98 atoms): 560 s on 16 vCPUs (AMD EPYC).", "a search for a fragment's poses among spectators with the learned potential PET-MAD (110 atoms): 1,444 s on 16 vCPUs (Intel Xeon).", "r²SCAN+rVV10 single point on a slab in our DFT code, with a search for lower electronic states, 4 runs (102 to 110 atoms): 166 to 429 s each on 16 vCPUs (AMD EPYC, Intel Xeon).", "optB88-vdW single point on a slab in our DFT code, with a search for lower electronic states, 4 runs (102 to 110 atoms): 63 to 190 s each on 16 vCPUs (AMD EPYC, Intel Xeon).", "RPBE single point on a slab in our DFT code, with a search for lower electronic states, 4 runs (102 to 110 atoms): 48 to 94 s each on 16 vCPUs (AMD EPYC, Intel Xeon).", "rev-vdW-DF2 force constants of an adsorbate by finite differences in our DFT code, 2 runs (110 atoms): 437 to 543 s each on 16 vCPUs (AMD EPYC).", "rev-vdW-DF2 relaxation with a molecule's height held in our DFT code, with the learned potential PET-MAD choosing the steps (110 atoms): 473 s on 16 vCPUs (Intel Xeon)."]}